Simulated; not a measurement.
{"formula": "Hg3SiS2F6", "space_group": "P-3m1", "property": "Seebeck coefficient against doping and temperature", "of": {"carriers": "electrons"}, "method": {"name": "Boltzmann equation at a constant relaxation time, on HSE06's bands with spin–orbit coupling, as our own script fitted them to its levels and r²SCAN's", "program": "The DFT code and BoltzTraP2 26.3.1", "known_error": "In our only tests with gaps over 1 eV in r²SCAN, on three oxides and TiCoSb, whose gaps reach 2.2 eV, it fell short of all 14 measured coefficients, typically by a third."}, "notes": ["BoltzTraP2 interpolated the bands from 159 k-points that symmetry leaves distinct, and misses further points near the edges by about 1 meV.", "Each mass is that of one parabolic band with as many electrons and the same conductivity or Seebeck coefficient.", "The values without an axis are for grains of all orientations side by side.", "While one sign of carrier conducts, the coefficient depends on how the relaxation time changes with energy, and not on its length. The second set of values has scattering in proportion to the density of states, which in doped crystals missed measurements by more, nearly always falling short, and sometimes had the wrong sign.", "The highest power factor is sought among the dopings of 10¹⁷ to 10²¹ per cm³ that give the coefficient the carriers' own sign, and leave the Fermi level within 0.5 eV of the gap.", "Doping only moves the Fermi level in the static crystal's bands, which is crude at 10²¹ per cm³. Phonon drag and polarons are left out, and whether the crystal can be so doped or so heated isn't calculated.", "The remaining notes are on the crystal's structure and ground state.", "The gap of a halide in r²SCAN+rVV10 is typically 25 to 35% too narrow, by our tests."], "caution": "Some of these results are doubtful; see the notes after them.", "values": {"net_doping_per_cm3": [1e+18, 1e+19, 1e+20, 1e+21], "seebeck_coefficient_microvolt_per_K": {"300 K": [-450, -255, -92, -20], "600 K": [-537, -340, -156, -40], "900 K": [-588, -390, -200, -59]}, "seebeck_coefficient_with_scattering_by_density_of_states_microvolt_per_K": {"300 K": [-403, -213, -65, -5], "600 K": [-492, -296, -118, -12], "900 K": [-541, -343, -156, -19]}, "seebeck_coefficient_by_axis_microvolt_per_K": {"a": {"300 K": [-447, -253, -89, -19], "600 K": [-533, -336, -152, -38], "900 K": [-583, -386, -196, -56]}, "c": {"300 K": [-458, -263, -98, -22], "600 K": [-548, -351, -165, -44], "900 K": [-600, -402, -211, -64]}}, "conductivity_over_relaxation_time_1e18_per_ohm_m_s": {"300 K": [0.04, 0.4, 4.0, 33], "600 K": [0.04, 0.4, 3.9, 32], "900 K": [0.039, 0.38, 3.8, 31]}, "conductivity_over_relaxation_time_by_axis_1e18_per_ohm_m_s": {"a": {"300 K": [0.045, 0.45, 4.3, 32], "600 K": [0.043, 0.43, 4.2, 32], "900 K": [0.041, 0.41, 4.0, 31]}, "c": {"300 K": [0.03, 0.31, 3.3, 33], "600 K": [0.032, 0.32, 3.3, 32], "900 K": [0.033, 0.33, 3.3, 31]}}, "fermi_level_above_the_conduction_band_bottom_eV": {"300 K": [-0.07, 0.0, 0.1, 0.48], "600 K": [-0.19, -0.07, 0.08, 0.47], "900 K": [-0.34, -0.16, 0.05, 0.46]}, "conductivity_mass_in_electron_masses": {"300 K": [0.7, 0.7, 0.71, 0.87], "600 K": [0.71, 0.71, 0.72, 0.88], "900 K": [0.73, 0.73, 0.74, 0.91]}, "seebeck_mass_in_electron_masses": {"300 K": [0.71, 0.71, 0.7, 0.66], "600 K": [0.7, 0.7, 0.7, 0.67], "900 K": [0.69, 0.69, 0.69, 0.66]}, "highest_power_factor_over_relaxation_time_1e10_W_per_m_K2_s": {"300 K": 3.6, "600 K": 9.6, "900 K": 16}, "doping_at_that_power_factor_per_cm3": {"300 K": 5e+19, "600 K": 1e+20, "900 K": 2e+20}, "seebeck_coefficient_at_that_power_factor_microvolt_per_K": {"300 K": -136, "600 K": -140, "900 K": -144}, "gap_of_these_bands_eV": 4.43}, "structure": {"cell": {"a": 7.291, "c": 4.421}, "sites": [["Hg", "3e", 0.5, 0, 0], ["Si", "1b", 0, 0, 0.5], ["S", "2d", "1/3", "2/3", 0.241], ["F", "6i", 0.1104, 0.8896, 0.282]], "relaxed_in": "r²SCAN+rVV10", "starting_structure": "a calculated one from the Materials Project"}, "ground_state": {"method": "r²SCAN+rVV10", "program": "dft", "energy_above_hull_meV_per_atom": 53, "magnetic_order": "none"}, "notes_on_the_results": {"notes": ["The bands are r²SCAN's, corrected by a fit to HSE06's own levels at 64 k-points. Near the edges the fit misses a point that is left out of it by about 28 meV, on average.", "The bands have a gap of 4.43 eV, against a gap of 3.42 eV in r²SCAN with spin–orbit coupling.", "Within 0.3 eV of their bottom, the conduction bands have minima at Γ (one valley). Near the valence band's top the fit misses one of HSE06's own levels by 139 meV.", "The remaining notes are on the crystal's structure and ground state.", "The crystal lies 53 meV per atom above another structure of this formula, one from Alexandria in space group C2/m."]}, "run_times": {"this_property": ["r²SCAN single point, 2 runs (12 atoms): 7 s (60 k-points) and 8 s (243 k-points) on 4 vCPUs (AMD EPYC).", "r²SCAN single point with band energies, 2 runs (12 atoms, 60 k-points): 7 s (bands at 14 k-points) and 11 s (bands at 45 k-points) on 4 vCPUs (AMD EPYC).", "r²SCAN+SOC single point with band energies, 5 runs (12 atoms, 60 k-points): from 8 s (bands at 10 k-points) to 32 s (bands at 107 k-points) on 16 vCPUs (AMD EPYC), summing to 85 s.", "r²SCAN+SOC single point with band energies (12 atoms, 60 k-points, bands at 3 k-points): 15 s on 4 vCPUs (AMD EPYC).", "Gaussian-process model of a hybrid's correction to the bands, 5 runs: 2 to 3 s each on 4 vCPUs (AMD EPYC), summing to 12 s.", "HSE06+SOC single point with band energies, 5 runs (12 atoms, 36 k-points, light settings): from 1.7 min (bands at 9 k-points) to 2.3 min (bands at 12 k-points) on 16 vCPUs (AMD EPYC), summing to 9.9 min.", "BoltzTraP2, band interpolation and Boltzmann transport (12 atoms, 12 bands, 159 irreducible k-points): 8 s on 4 vCPUs (AMD EPYC).", "BoltzTraP2, band interpolation and search for valleys (12 atoms, 12 bands, 159 irreducible k-points): 3 s on 4 vCPUs (AMD EPYC).", "Together these used 3.1 vCPU-hours."]}}